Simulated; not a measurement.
{"material": "Al₀.₄₃₇₅Ga₀.₅₆₂₅As/Zn₀.₈₁₂₅Cd₀.₁₂₅Mg₀.₀₆₂₅S₀.₁₂₅Se₀.₈₇₅ on Ge(110)", "family": "junctions between semiconductors of different families", "design": {"substrate": "Ge", "face": "110", "first": "Al0.4375Ga0.5625As", "second": "Zn0.8125Cd0.125Mg0.0625S0.125Se0.875"}, "junction": "Al₀.₄₃₇₅Ga₀.₅₆₂₅As/Zn₀.₈₁₂₅Cd₀.₁₂₅Mg₀.₀₆₂₅S₀.₁₂₅Se₀.₈₇₅ on Ge(110)", "substrate": "Ge", "face": "110", "method": "VASP. Each layer is strained to the substrate's lattice and relaxed in r²SCAN+rVV10. Its band edges are HSE06's, plus the shift that spin–orbit coupling gives the valence edge in r²SCAN. A superlattice of the two, relaxed in r²SCAN, lines them up. An alloy's conduction edge is the centre of its lowest unfolded valley. Its valence edge comes from the centre of its cell's three top levels, split again by the standard three-band formula, with its parents' calculated splitting under this strain and the cell's own strength of spin–orbit coupling.", "check_against_measurements": {"summary": "Against 14 measured junctions between families, the barrier for holes missed by 0.38 eV on average and by up to 0.75. Ten have germanium or its tin alloy as one side, six of them from one laboratory, and all ten steps came out too large in size. Only two join a III–V to a II–VI, and both came out about 0.2 eV too small. The other two, with silicon and copper chloride, came out 0.6 eV too small, and silicon-rich layers were left out of these rules after that was seen. Ten were measured on (001), where the offset depends on the interface's make-up, and all were calculated on (110). Barriers for electrons missed by 0.34 on average, their changes were no better than predicting none, and the gaps weren't scored.", "properties": {"barrier for holes": {"bar": "missed, with values 0.38 eV off on average against a bar of 0.34, though its error in a change is 0.17 where predicting no change has 0.49", "least_change_taken_as_resolved": "0.65 eV"}}, "failed": {"barrier for electrons": "an error in a change of 0.34 eV, against a bar of 0.17 and 0.33 for predicting no change"}}, "limits": "The atoms are at rest and the interfaces abrupt. Each layer is taken as coherent and uniform, whether or not it could be grown so. This method's gaps are mostly too small, by up to about 0.3 eV in cubic III–V compounds, 0.5 in cubic II–VI ones and 0.9 in ZnO, so it can close a narrow gap that is really open. Real interfaces between families mix and dope each other, which is left out. Against the centre of the top levels in cells of 256 atoms, in r²SCAN without spin–orbit coupling, an alloy's valence edge was mostly within 0.04 eV, but up to 0.12 too low in alloys of very unlike anions, whose highest, partly localised level lay up to 0.18 above it. The small cell also mixes the valleys, so the conduction edge can lie 0.3 eV above the cell's lowest level, and is then uncertain by about 0.1.", "definition": "A barrier is the step in energy that a carrier meets in passing from the first layer into the second, as the mean of the superlattice's two interfaces. For electrons it is the second layer's conduction edge less the first's, and for holes the first layer's valence edge less the second's.", "barriers_eV": {"HSE06": {"electrons": -0.468, "holes": 0.827}, "HSE06 with spin–orbit coupling": {"electrons": -0.468, "holes": 0.824}}, "alignment_as_calculated": "of type II, with electrons in the second layer and holes in the first, whose edges lie 1.46 eV apart, though its smaller barrier is near enough to zero for the method's error to change the type", "first_layer": {"material": "Al0.4375Ga0.5625As", "cell": "one special quasirandom structure of 32 atoms", "unstrained_a_by_Vegards_law_A": 5.657, "mean_strain_in_plane_percent": -0.12, "strain_along_growth_axis_percent": 0.05, "mean_tensile_stress_in_plane_GPa": -0.3, "mean_bond_lengths_A": {"Al–As": 2.448, "Ga–As": 2.448}, "band_gap_eV": {"HSE06": 2.024, "HSE06 with spin–orbit coupling": 1.923}, "HSE06_valleys_above_conduction_edge_eV": {"Γ": [0.0], "X": [0.03, 0.03, 0.01], "Δ": [0.09, 0.09, 0.07], "L": [0.17, 0.17, 0.17, 0.17]}, "splitting_of_top_two_valence_bands_from_its_parents_under_this_strain_eV": 0.01, "small_cells_own_highest_level_above_the_valence_edge_eV": -0.002, "structure_before_relaxing": {"cell_A": [[7.99, 0.0, 0.0], [0.0, 11.3, 0.0], [0.0, 0.0, 8.006]], "symbols": ["Al", "As", "Al", "As", "Ga", "As", "Ga", "As", "Al", "As", "Al", "As", "Ga", "As", "Al", "As", "Al", "As", "Ga", "As", "Ga", "As", "Ga", "As", "Ga", "As", "Al", "As", "Ga", "As", "Ga", "As"], "positions_A": [[0.0, 0.0, 1.001], [0.0, 1.412, 3.002], [1.998, 2.825, 3.002], [1.998, 4.238, 1.001], [0.0, 0.0, 5.004], [0.0, 1.412, 7.005], [1.998, 2.825, 7.005], [1.998, 4.238, 5.004], [0.0, 5.65, 1.001], [0.0, 7.062, 3.002], [1.998, 8.475, 3.002], [1.998, 9.888, 1.001], [0.0, 5.65, 5.004], [0.0, 7.062, 7.005], [1.998, 8.475, 7.005], [1.998, 9.888, 5.004], [3.995, 0.0, 1.001], [3.995, 1.412, 3.002], [5.993, 2.825, 3.002], [5.993, 4.238, 1.001], [3.995, 0.0, 5.004], [3.995, 1.412, 7.005], [5.993, 2.825, 7.005], [5.993, 4.238, 5.004], [3.995, 5.65, 1.001], [3.995, 7.062, 3.002], [5.993, 8.475, 3.002], [5.993, 9.888, 1.001], [3.995, 5.65, 5.004], [3.995, 7.062, 7.005], [5.993, 8.475, 7.005], [5.993, 9.888, 5.004]]}, "structure_after_relaxing": {"cell_A": [[7.99, 0.0, 0.0], [0.0, 11.3, 0.0], [0.0, 0.0, 8.004]], "symbols": ["Al", "As", "Al", "As", "Ga", "As", "Ga", "As", "Al", "As", "Al", "As", "Ga", "As", "Al", "As", "Al", "As", "Ga", "As", "Ga", "As", "Ga", "As", "Ga", "As", "Al", "As", "Ga", "As", "Ga", "As"], "positions_A": [[-0.002, -0.001, 1.0], [0.001, 1.414, 3.0], [1.999, 2.826, 3.004], [1.996, 4.236, 1.001], [-0.002, 0.004, 5.004], [-0.0, 1.414, 7.005], [1.999, 2.828, 7.0], [1.998, 4.238, 5.002], [-0.0, 5.65, 0.999], [0.001, 7.061, 3.001], [1.997, 8.475, 3.002], [1.998, 9.887, 1.001], [-0.001, 5.65, 5.004], [0.001, 7.063, 7.004], [1.996, 8.479, 7.003], [1.999, 9.888, 5.002], [3.996, -0.001, 1.0], [3.995, 1.412, 3.001], [5.991, 2.825, 3.004], [5.995, 4.235, 1.0], [3.997, 0.005, 5.004], [3.995, 1.413, 7.005], [5.991, 2.826, 7.0], [5.993, 4.237, 5.002], [3.997, 5.646, 0.999], [3.995, 7.062, 3.003], [5.994, 8.471, 3.001], [5.993, 9.886, 1.001], [3.997, 5.648, 5.004], [3.994, 7.063, 7.002], [5.992, 8.474, 7.001], [5.992, 9.886, 5.001]]}}, "second_layer": {"material": "Zn0.8125Cd0.125Mg0.0625S0.125Se0.875", "cell": "one special quasirandom structure of 32 atoms", "unstrained_a_by_Vegards_law_A": 5.689, "mean_strain_in_plane_percent": -0.69, "strain_along_growth_axis_percent": 0.52, "mean_tensile_stress_in_plane_GPa": -0.8, "mean_bond_lengths_A": {"Cd–S": 2.52, "Cd–Se": 2.6, "Mg–Se": 2.535, "Zn–S": 2.356, "Zn–Se": 2.445}, "band_gap_eV": {"HSE06": 2.383, "HSE06 with spin–orbit coupling": 2.28}, "HSE06_valleys_above_conduction_edge_eV": {"Γ": [0.0], "L": [1.35, 1.36, 1.28, 1.26], "X": [1.46, 1.45, 1.37], "Δ": [1.58, 1.58, 1.49]}, "splitting_of_top_two_valence_bands_from_its_parents_under_this_strain_eV": 0.045, "small_cells_own_highest_level_above_the_valence_edge_eV": -0.0, "structure_before_relaxing": {"cell_A": [[7.99, 0.0, 0.0], [0.0, 11.3, 0.0], [0.0, 0.0, 8.079]], "symbols": ["Zn", "S", "Zn", "Se", "Zn", "Se", "Zn", "Se", "Zn", "Se", "Zn", "Se", "Zn", "Se", "Cd", "Se", "Zn", "Se", "Zn", "Se", "Cd", "Se", "Zn", "Se", "Zn", "Se", "Zn", "Se", "Mg", "Se", "Zn", "S"], "positions_A": [[0.0, 0.0, 1.01], [0.0, 1.412, 3.03], [1.998, 2.825, 3.03], [1.998, 4.238, 1.01], [0.0, 0.0, 5.049], [0.0, 1.412, 7.069], [1.998, 2.825, 7.069], [1.998, 4.238, 5.049], [0.0, 5.65, 1.01], [0.0, 7.062, 3.03], [1.998, 8.475, 3.03], [1.998, 9.888, 1.01], [0.0, 5.65, 5.049], [0.0, 7.062, 7.069], [1.998, 8.475, 7.069], [1.998, 9.888, 5.049], [3.995, 0.0, 1.01], [3.995, 1.412, 3.03], [5.993, 2.825, 3.03], [5.993, 4.238, 1.01], [3.995, 0.0, 5.049], [3.995, 1.412, 7.069], [5.993, 2.825, 7.069], [5.993, 4.238, 5.049], [3.995, 5.65, 1.01], [3.995, 7.062, 3.03], [5.993, 8.475, 3.03], [5.993, 9.888, 1.01], [3.995, 5.65, 5.049], [3.995, 7.062, 7.069], [5.993, 8.475, 7.069], [5.993, 9.888, 5.049]]}, "structure_after_relaxing": {"cell_A": [[7.99, 0.0, 0.0], [0.0, 11.3, 0.0], [0.0, 0.0, 8.087]], "symbols": ["Zn", "S", "Zn", "Se", "Zn", "Se", "Zn", "Se", "Zn", "Se", "Zn", "Se", "Zn", "Se", "Cd", "Se", "Zn", "Se", "Zn", "Se", "Cd", "Se", "Zn", "Se", "Zn", "Se", "Zn", "Se", "Mg", "Se", "Zn", "S"], "positions_A": [[-0.031, 0.096, 1.085], [-0.03, 1.399, 3.041], [1.892, 2.769, 3.014], [1.98, 4.237, 1.027], [-0.081, 0.034, 4.982], [-0.014, 1.373, 7.071], [1.957, 2.828, 7.097], [1.93, 4.153, 5.038], [-0.021, 5.639, 1.021], [-0.012, 7.042, 3.022], [1.967, 8.471, 2.99], [1.981, 10.024, 1.123], [-0.022, 5.606, 5.02], [-0.104, 6.946, 7.062], [1.976, 8.495, 7.111], [1.882, 9.909, 4.934], [4.028, 0.037, 1.031], [4.003, 1.516, 2.946], [6.081, 2.78, 3.017], [6.011, 4.21, 1.043], [4.088, -0.022, 5.043], [3.998, 1.487, 7.169], [6.025, 2.836, 7.11], [6.04, 4.134, 5.038], [4.019, 5.634, 1.051], [4.007, 7.136, 2.986], [6.028, 8.528, 3.06], [6.016, 9.911, 1.014], [3.996, 5.626, 5.027], [4.123, 7.028, 7.131], [6.045, 8.536, 7.041], [6.128, 9.799, 5.046]]}}, "superlattice_before_relaxing": {"cell_A": [[7.99, 0.0, 0.0], [0.0, 11.3, 0.0], [0.0, 0.0, 32.182]], "symbols": ["Al", "As", "Al", "As", "Ga", "As", "Ga", "As", "Al", "As", "Al", "As", "Ga", "As", "Al", "As", "Al", "As", "Ga", "As", "Ga", "As", "Ga", "As", "Ga", "As", "Al", "As", "Ga", "As", "Ga", "As", "Al", "As", "Al", "As", "Ga", "As", "Ga", "As", "Al", "As", "Al", "As", "Ga", "As", "Al", "As", "Al", "As", "Ga", "As", "Ga", "As", "Ga", "As", "Ga", "As", "Al", "As", "Ga", "As", "Ga", "As", "Zn", "S", "Zn", "Se", "Zn", "Se", "Zn", "Se", "Zn", "Se", "Zn", "Se", "Zn", "Se", "Cd", "Se", "Zn", "Se", "Zn", "Se", "Cd", "Se", "Zn", "Se", "Zn", "Se", "Zn", "Se", "Mg", "Se", "Zn", "S", "Zn", "S", "Zn", "Se", "Zn", "Se", "Zn", "Se", "Zn", "Se", "Zn", "Se", "Zn", "Se", "Cd", "Se", "Zn", "Se", "Zn", "Se", "Cd", "Se", "Zn", "Se", "Zn", "Se", "Zn", "Se", "Mg", "Se", "Zn", "S"], "positions_A": [[7.989, 11.299, 1.0], [0.001, 1.414, 3.0], [1.999, 2.826, 3.004], [1.996, 4.236, 1.001], [7.989, 0.004, 5.004], [7.99, 1.414, 7.005], [1.999, 2.828, 7.0], [1.998, 4.238, 5.002], [7.99, 5.65, 0.999], [0.001, 7.061, 3.001], [1.997, 8.475, 3.002], [1.998, 9.887, 1.001], [7.989, 5.65, 5.004], [0.001, 7.063, 7.004], [1.996, 8.479, 7.003], [1.999, 9.888, 5.002], [3.996, 11.299, 1.0], [3.995, 1.412, 3.001], [5.991, 2.825, 3.004], [5.995, 4.235, 1.0], [3.997, 0.005, 5.004], [3.995, 1.413, 7.005], [5.991, 2.826, 7.0], [5.993, 4.237, 5.002], [3.997, 5.646, 0.999], [3.995, 7.062, 3.003], [5.994, 8.471, 3.001], [5.993, 9.886, 1.001], [3.997, 5.648, 5.004], [3.994, 7.063, 7.002], [5.992, 8.474, 7.001], [5.992, 9.886, 5.001], [7.989, 11.299, 9.004], [0.001, 1.414, 11.004], [1.999, 2.826, 11.008], [1.996, 4.236, 9.005], [7.989, 0.004, 13.008], [7.99, 1.414, 15.009], [1.999, 2.828, 15.004], [1.998, 4.238, 13.006], [7.99, 5.65, 9.003], [0.001, 7.061, 11.005], [1.997, 8.475, 11.006], [1.998, 9.887, 9.005], [7.989, 5.65, 13.008], [0.001, 7.063, 15.008], [1.996, 8.479, 15.007], [1.999, 9.888, 13.006], [3.996, 11.299, 9.004], [3.995, 1.412, 11.005], [5.991, 2.825, 11.008], [5.995, 4.235, 9.004], [3.997, 0.005, 13.008], [3.995, 1.413, 15.008], [5.991, 2.826, 15.004], [5.993, 4.237, 13.006], [3.997, 5.646, 9.003], [3.995, 7.062, 11.007], [5.994, 8.471, 11.005], [5.993, 9.886, 9.005], [3.997, 5.648, 13.008], [3.994, 7.063, 15.006], [5.992, 8.474, 15.005], [5.992, 9.886, 13.005], [7.96, 0.096, 17.093], [7.961, 1.399, 19.049], [1.892, 2.769, 19.022], [1.98, 4.237, 17.035], [7.909, 0.034, 20.989], [7.977, 1.373, 23.079], [1.957, 2.828, 23.105], [1.93, 4.153, 21.045], [7.969, 5.639, 17.029], [7.979, 7.042, 19.03], [1.967, 8.471, 18.997], [1.981, 10.024, 17.131], [7.968, 5.606, 21.028], [7.886, 6.946, 23.069], [1.976, 8.495, 23.119], [1.882, 9.909, 20.942], [4.028, 0.037, 17.039], [4.003, 1.516, 18.953], [6.081, 2.78, 19.025], [6.011, 4.21, 17.051], [4.088, 11.278, 21.051], [3.998, 1.487, 23.177], [6.025, 2.836, 23.118], [6.04, 4.134, 21.046], [4.019, 5.634, 17.059], [4.007, 7.136, 18.993], [6.028, 8.528, 19.068], [6.016, 9.911, 17.022], [3.996, 5.626, 21.035], [4.123, 7.028, 23.139], [6.045, 8.536, 23.049], [6.128, 9.799, 21.053], [7.96, 0.096, 25.18], [7.961, 1.399, 27.136], [1.892, 2.769, 27.109], [1.98, 4.237, 25.122], [7.909, 0.034, 29.076], [7.977, 1.373, 31.166], [1.957, 2.828, 31.192], [1.93, 4.153, 29.132], [7.969, 5.639, 25.116], [7.979, 7.042, 27.116], [1.967, 8.471, 27.084], [1.981, 10.024, 25.218], [7.968, 5.606, 29.115], [7.886, 6.946, 31.156], [1.976, 8.495, 31.206], [1.882, 9.909, 29.029], [4.028, 0.037, 25.126], [4.003, 1.516, 27.04], [6.081, 2.78, 27.112], [6.011, 4.21, 25.138], [4.088, 11.278, 29.138], [3.998, 1.487, 31.264], [6.025, 2.836, 31.205], [6.04, 4.134, 29.133], [4.019, 5.634, 25.146], [4.007, 7.136, 27.08], [6.028, 8.528, 27.155], [6.016, 9.911, 25.109], [3.996, 5.626, 29.122], [4.123, 7.028, 31.226], [6.045, 8.536, 31.136], [6.128, 9.799, 29.14]]}, "superlattice_after_relaxing": {"cell_A": [[7.99, 0.0, 0.0], [0.0, 11.3, 0.0], [0.0, 0.0, 32.182]], "symbols": ["Al", "As", "Al", "As", "Ga", "As", "Ga", "As", "Al", "As", "Al", "As", "Ga", "As", "Al", "As", "Al", "As", "Ga", "As", "Ga", "As", "Ga", "As", "Ga", "As", "Al", "As", "Ga", "As", "Ga", "As", "Al", "As", "Al", "As", "Ga", "As", "Ga", "As", "Al", "As", "Al", "As", "Ga", "As", "Al", "As", "Al", "As", "Ga", "As", "Ga", "As", "Ga", "As", "Ga", "As", "Al", "As", "Ga", "As", "Ga", "As", "Zn", "S", "Zn", "Se", "Zn", "Se", "Zn", "Se", "Zn", "Se", "Zn", "Se", "Zn", "Se", "Cd", "Se", "Zn", "Se", "Zn", "Se", "Cd", "Se", "Zn", "Se", "Zn", "Se", "Zn", "Se", "Mg", "Se", "Zn", "S", "Zn", "S", "Zn", "Se", "Zn", "Se", "Zn", "Se", "Zn", "Se", "Zn", "Se", "Zn", "Se", "Cd", "Se", "Zn", "Se", "Zn", "Se", "Cd", "Se", "Zn", "Se", "Zn", "Se", "Zn", "Se", "Mg", "Se", "Zn", "S"], "positions_A": [[7.965, 11.359, 1.038], [-0.004, 1.516, 3.004], [1.999, 2.925, 3.009], [1.986, 4.291, 0.983], [7.991, 0.089, 5.005], [7.99, 1.5, 7.012], [1.998, 2.919, 7.012], [1.998, 4.331, 5.013], [7.979, 5.674, 1.049], [0.004, 7.162, 2.99], [1.999, 8.576, 3.047], [2.001, 10.051, 1.128], [7.994, 5.751, 5.006], [0.004, 7.155, 7.014], [1.995, 8.573, 7.044], [2.002, 9.972, 5.051], [4.028, 11.366, 1.086], [4.003, 1.518, 3.04], [5.995, 2.922, 3.058], [6.013, 4.261, 1.031], [3.997, 0.092, 5.026], [3.997, 1.505, 7.019], [5.994, 2.918, 7.022], [5.995, 4.343, 5.038], [4.016, 5.636, 1.087], [3.996, 7.157, 3.004], [5.996, 8.571, 2.983], [5.996, 9.942, 0.956], [3.995, 5.748, 5.017], [3.992, 7.157, 7.02], [5.994, 8.565, 7.011], [5.992, 9.97, 5.002], [7.988, 11.393, 9.019], [0.0, 1.498, 11.027], [1.998, 2.915, 11.026], [1.994, 4.324, 9.022], [7.99, 0.092, 13.041], [7.99, 1.461, 15.063], [1.996, 2.846, 14.959], [1.998, 4.335, 13.026], [7.99, 5.74, 9.011], [0.001, 7.149, 11.012], [1.996, 8.563, 11.029], [1.997, 9.984, 9.038], [7.99, 5.752, 13.027], [0.012, 7.12, 15.04], [1.995, 8.526, 14.987], [2.0, 9.976, 13.026], [3.999, 11.39, 9.013], [3.995, 1.503, 11.005], [5.993, 2.915, 11.029], [5.997, 4.324, 9.026], [3.996, 0.097, 13.003], [3.995, 1.459, 15.012], [5.993, 2.84, 14.944], [5.992, 4.339, 13.023], [3.998, 5.735, 9.017], [3.995, 7.152, 11.019], [5.995, 8.56, 11.027], [5.994, 9.976, 9.023], [3.995, 5.756, 13.032], [3.981, 7.114, 15.055], [5.993, 8.48, 14.983], [5.991, 9.973, 13.04], [7.965, 0.062, 17.032], [7.963, 1.3, 19.04], [1.894, 2.667, 19.003], [1.981, 4.19, 17.051], [7.909, -0.057, 20.976], [7.979, 1.277, 23.065], [1.959, 2.732, 23.082], [1.932, 4.054, 21.027], [7.979, 5.654, 16.946], [7.974, 6.944, 19.039], [1.967, 8.359, 18.948], [1.979, 9.873, 17.009], [7.968, 5.509, 21.02], [7.89, 6.853, 23.06], [1.98, 8.411, 23.062], [1.884, 9.823, 20.875], [4.013, -0.002, 16.921], [3.998, 1.412, 18.903], [6.078, 2.688, 18.972], [6.002, 4.192, 17.024], [4.086, 11.202, 21.026], [3.998, 1.387, 23.169], [6.025, 2.74, 23.081], [6.039, 4.032, 21.007], [4.001, 5.649, 16.973], [4.009, 7.038, 19.007], [6.025, 8.425, 19.103], [6.006, 9.851, 17.079], [3.997, 5.519, 21.029], [4.121, 6.931, 23.122], [6.044, 8.439, 23.042], [6.123, 9.717, 21.064], [7.961, -0.007, 25.163], [7.963, 1.309, 27.111], [1.897, 2.678, 27.083], [1.982, 4.141, 25.099], [7.91, -0.07, 29.035], [7.98, 1.32, 31.122], [1.956, 2.838, 31.239], [1.931, 4.054, 29.106], [7.971, 5.542, 25.103], [7.977, 6.941, 27.111], [1.968, 8.369, 27.066], [1.981, 9.915, 25.189], [7.968, 5.502, 29.105], [7.887, 6.9, 31.137], [1.981, 8.5, 31.282], [1.876, 9.8, 29.015], [4.026, -0.063, 25.127], [4.005, 1.418, 27.043], [6.08, 2.693, 27.089], [6.011, 4.113, 25.109], [4.076, 11.177, 29.144], [3.999, 1.434, 31.269], [6.03, 2.845, 31.27], [6.038, 4.035, 29.119], [4.02, 5.539, 25.13], [4.007, 7.03, 27.073], [6.024, 8.425, 27.143], [6.015, 9.811, 25.101], [3.994, 5.517, 29.107], [4.113, 6.973, 31.184], [6.026, 8.535, 31.167], [6.123, 9.71, 29.108]]}, "run_times": ["r²SCAN+rVV10 relaxation of a strained layer in VASP, 2 runs (32 atoms): 601 to 2,022 s each on 16 vCPUs (AMD EPYC, Intel Xeon).", "r²SCAN and HSE06 levels of a strained layer in VASP, 2 runs (32 atoms): 1,482 to 2,843 s each on 16 vCPUs (AMD EPYC).", "r²SCAN levels of a strained layer, without and with spin–orbit coupling, in VASP, 2 runs (32 atoms): 638 to 2,222 s each on 16 vCPUs (AMD EPYC).", "r²SCAN relaxation of the superlattice in VASP (128 atoms): 2,416 s on 60 vCPUs (AMD EPYC)."]}